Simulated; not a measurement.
{"series": "Scattering at the faces of W (bcc), with one adsorbed Al in the cell", "what_changes": "the face", "about": "These values are gathered from the members' own records, and the series may have further members that aren't given here. A pair of members is compared in the methods that have both. The methods disagree on it if two put it in opposite orders, each by more than any stated margin, and it's otherwise too close to tell if one is within that margin. Signs are counted likewise. A percentage is null where the mean size is within the margin. Agreement between methods doesn't show that they're right.", "quantities": [{"quantity": "the defect's cross-section, in Å²", "methods_and_checks": ["Plane-wave PAW DFT in the DFT code gave the probabilities with which the face reflects each Bloch state at the Fermi level of a half-infinite crystal into each other one. Boltzmann's equation then gave what that costs a current along the face, with the crystal's own band velocities and one mean free path for all states. Nothing is fitted. Structures were relaxed in r²SCAN (with rVV10 under a sheet), in cells about 1 nm wide, but for steps and ordered layers. A learned potential first relaxed any defects and roughness, and annealed or melted any cover that was laid at random, which may have ordered. All methods share those structures. Faces and their endings were chosen by their geometry, and not by their energies. drift_lost is 0 for a face that keeps every electron's velocity along it, and 1 for a diffuse one, and it passes 1 where electrons are turned back. One minus it is the specularity that gives a thick film the same resistivity under Fuchs' boundary condition on this crystal's own Fermi surface. That isn't the one that the free-electron formula would fit, nor the share that keeps its wavevector. The added resistivity times the thickness is for one such face on a film that is much thicker than the mean free path, and doesn't depend on that path. Both are means over the current's directions in the face, unless one is named. A point defect's cross-section is the rise in drift_lost over the flat bare face's, times the area for each defect. The atoms are frozen. Left out are roughness on scales beyond the cell, any conduction by surface states or by a covering layer itself, collisions while an electron lingers at the face, and a thin film's own quantised bands. This method missed its lab check. The main method differed from 14 measured rises in resistivity of thin single-crystal films, of 6 elemental metals, by a factor of 1.8 on average (all too low), with a guessed roughness or cover and the other face diffuse. In the one magnet it was over fourfold too low. It differed from 12 measured effects of covering or roughening a face by a factor of 2.0 on average, and on differences between one metal's covers did hardly better than predicting none. Nearly all of those measurements are from one laboratory. No compound has a firm check. Earlier calculations of scattering at faces missed too. For adsorbates in eight small cells, a cutoff of 570 eV, a thicker slab and a denser self-consistent mesh each moved drift_lost by at most 1.5%, four times the summed k-points by at most 3% (but one bare face's by 7%), and a deeper and finer relaxation by at most 6%. Cells 1.5 times as wide moved it by at most 3% for four rough faces and by +13% for an oxidised one, and raised four lone adsorbates' cross-sections by 0 to 23%. A smearing of 0.2 eV can itself change a face's reflections. Quantum wave packets, in tight-binding models fitted to DFT, were run on wide unrelaxed films 4 to 10 nm thick, with a lifetime of 15 fs. Their rise over the bulk's resistivity was the following multiple of this model's for the same finite film: 1.07 to 1.4 for rough Cu(111) and Cu(100), 1.4 to 1.6 for rough Rh(111), 1.6 to 2.4 for rough Mo(100), 0.8 to 0.9 for flat Cu(111), 1.2 to 1.3 for flat Rh(111), and 1.6 to 1.9 for flat Mo(100). On flat Cu(100) they gave a rise of 2 to 4%, where this model gives under 0.5%."], "members": [{"member": "W(110)", "note": "It has one in each 114 Å².", "r²SCAN": 30.8, "PBEsol": 28.6, "LAK": 31.6, "PBEsol+SOC": 33.9}, {"member": "W(100)", "note": "It has one in each 161 Å². In this cell the flat bare face is reconstructed, with its outermost atoms 0.27 Å rms off the crystal's period. It may differ in another cell or when warm.", "r²SCAN": 35.6, "PBEsol": 30.2, "LAK": 41.2, "PBEsol+SOC": 30.6}], "agreement": {"margin": 1.5, "all methods": {"on_each_member's_sign": {"agree": 2, "disagree": 0}, "on_each_pair's_order": {"agree": 0, "disagree": 1}}, "PBEsol against r²SCAN": {"on_each_member's_sign": {"agree": 2, "disagree": 0}, "on_each_pair's_order": {"agree": 1, "disagree": 0}, "mean_difference": -3.8, "mean_absolute_difference_as_percent_of_the_mean_size": 11.4, "mean_absolute_difference_in_changes_between_members_as_percent_of_their_mean_size": 66.7}, "LAK against r²SCAN": {"on_each_member's_sign": {"agree": 2, "disagree": 0}, "on_each_pair's_order": {"agree": 1, "disagree": 0}, "mean_difference": 3.2, "mean_absolute_difference_as_percent_of_the_mean_size": 9.6, "mean_absolute_difference_in_changes_between_members_as_percent_of_their_mean_size": 100.0}, "PBEsol+SOC against r²SCAN": {"on_each_member's_sign": {"agree": 2, "disagree": 0}, "on_each_pair's_order": {"agree": 0, "disagree": 1}, "mean_difference": -0.95, "mean_absolute_difference_as_percent_of_the_mean_size": 12.2, "mean_absolute_difference_in_changes_between_members_as_percent_of_their_mean_size": 168.7}}}, {"quantity": "the rise in resistivity times thickness for one defect on each nm², in µΩ cm nm", "methods_and_checks": ["Plane-wave PAW DFT in the DFT code gave the probabilities with which the face reflects each Bloch state at the Fermi level of a half-infinite crystal into each other one. Boltzmann's equation then gave what that costs a current along the face, with the crystal's own band velocities and one mean free path for all states. Nothing is fitted. Structures were relaxed in r²SCAN (with rVV10 under a sheet), in cells about 1 nm wide, but for steps and ordered layers. A learned potential first relaxed any defects and roughness, and annealed or melted any cover that was laid at random, which may have ordered. All methods share those structures. Faces and their endings were chosen by their geometry, and not by their energies. drift_lost is 0 for a face that keeps every electron's velocity along it, and 1 for a diffuse one, and it passes 1 where electrons are turned back. One minus it is the specularity that gives a thick film the same resistivity under Fuchs' boundary condition on this crystal's own Fermi surface. That isn't the one that the free-electron formula would fit, nor the share that keeps its wavevector. The added resistivity times the thickness is for one such face on a film that is much thicker than the mean free path, and doesn't depend on that path. Both are means over the current's directions in the face, unless one is named. A point defect's cross-section is the rise in drift_lost over the flat bare face's, times the area for each defect. The atoms are frozen. Left out are roughness on scales beyond the cell, any conduction by surface states or by a covering layer itself, collisions while an electron lingers at the face, and a thin film's own quantised bands. This method missed its lab check. The main method differed from 14 measured rises in resistivity of thin single-crystal films, of 6 elemental metals, by a factor of 1.8 on average (all too low), with a guessed roughness or cover and the other face diffuse. In the one magnet it was over fourfold too low. It differed from 12 measured effects of covering or roughening a face by a factor of 2.0 on average, and on differences between one metal's covers did hardly better than predicting none. Nearly all of those measurements are from one laboratory. No compound has a firm check. Earlier calculations of scattering at faces missed too. For adsorbates in eight small cells, a cutoff of 570 eV, a thicker slab and a denser self-consistent mesh each moved drift_lost by at most 1.5%, four times the summed k-points by at most 3% (but one bare face's by 7%), and a deeper and finer relaxation by at most 6%. Cells 1.5 times as wide moved it by at most 3% for four rough faces and by +13% for an oxidised one, and raised four lone adsorbates' cross-sections by 0 to 23%. A smearing of 0.2 eV can itself change a face's reflections. Quantum wave packets, in tight-binding models fitted to DFT, were run on wide unrelaxed films 4 to 10 nm thick, with a lifetime of 15 fs. Their rise over the bulk's resistivity was the following multiple of this model's for the same finite film: 1.07 to 1.4 for rough Cu(111) and Cu(100), 1.4 to 1.6 for rough Rh(111), 1.6 to 2.4 for rough Mo(100), 0.8 to 0.9 for flat Cu(111), 1.2 to 1.3 for flat Rh(111), and 1.6 to 1.9 for flat Mo(100). On flat Cu(100) they gave a rise of 2 to 4%, where this model gives under 0.5%."], "members": [{"member": "W(110)", "note": "It has one in each 114 Å².", "r²SCAN": 4.48, "PBEsol": 3.84, "LAK": 5.16, "PBEsol+SOC": 5.34}, {"member": "W(100)", "note": "It has one in each 161 Å². In this cell the flat bare face is reconstructed, with its outermost atoms 0.27 Å rms off the crystal's period. It may differ in another cell or when warm.", "r²SCAN": 6.93, "PBEsol": 5.23, "LAK": 9.45, "PBEsol+SOC": 6.18}], "agreement": {"margin": 0.2, "all methods": {"on_each_member's_sign": {"agree": 2, "disagree": 0}, "on_each_pair's_order": {"agree": 1, "disagree": 0}}, "PBEsol against r²SCAN": {"on_each_member's_sign": {"agree": 2, "disagree": 0}, "on_each_pair's_order": {"agree": 1, "disagree": 0}, "mean_difference": -1.17, "mean_absolute_difference_as_percent_of_the_mean_size": 20.5, "mean_absolute_difference_in_changes_between_members_as_percent_of_their_mean_size": 43.3}, "LAK against r²SCAN": {"on_each_member's_sign": {"agree": 2, "disagree": 0}, "on_each_pair's_order": {"agree": 1, "disagree": 0}, "mean_difference": 1.6, "mean_absolute_difference_as_percent_of_the_mean_size": 28.0, "mean_absolute_difference_in_changes_between_members_as_percent_of_their_mean_size": 75.1}, "PBEsol+SOC against r²SCAN": {"on_each_member's_sign": {"agree": 2, "disagree": 0}, "on_each_pair's_order": {"agree": 1, "disagree": 0}, "mean_difference": 0.055, "mean_absolute_difference_as_percent_of_the_mean_size": 14.1, "mean_absolute_difference_in_changes_between_members_as_percent_of_their_mean_size": 65.7}}}]}